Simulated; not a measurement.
{"formula": "AgBiMo2O8", "space_group": "I-4", "property": "spin–orbit splittings at the band edges", "method": {"name": "r²SCAN with spin–orbit coupling", "program": "dft", "known_error": "In our tests on 11 semiconductors with no atom heavier than tellurium, r²SCAN's split-off energies were typically 5% under the measured ones (in Carrier and Wei, arXiv:cond-mat/0403409), while its gaps are usually too narrow, and its spin splittings have had only one test against measurement (Sakano et al., arXiv:1205.3005)."}, "notes": ["The bands, and so the gap, were made self-consistent with spin–orbit coupling, with no atom moved.", "Coordinates of k are in the reciprocal axes of the conventional cell.", "The remaining notes are on the crystal's structure and ground state.", "r²SCAN puts Cu's and Ag's filled d levels too high, so such a compound's gap is typically 0.8 to 1.5 eV too narrow, and can close.", "With spin–orbit coupling a gap in r²SCAN is usually too narrow, so it needn't be nearer the real one than the gap without."], "values": {"r²SCAN_gap_without_the_coupling_eV": 2.37, "r²SCAN_gap_with_the_coupling_eV": 1.93, "valence_top_at": "near k = (0.15, 0.11, 0.96)", "conduction_bottom_at": "near k = (0.42, 0.05, 0.01)", "valence_spin_splitting_meV": 92, "conduction_spin_splitting_meV": 240}, "structure": {"cell": {"a": 5.286, "c": 11.486}, "sites": [["Ag", "2a", 0, 0, 0], ["Bi", "2c", 0, 0.5, 0.25], ["Mo", "2b", 0, 0, 0.5], ["Mo", "2d", 0, 0.5, 0.75], ["O", "8g", 0.1443, 0.238, 0.4126], ["O", "8g", 0.1559, 0.7398, 0.8319]], "relaxed_in": "r²SCAN", "starting_structure": "a calculated one from the Open Quantum Materials Database"}, "ground_state": {"method": "r²SCAN", "program": "dft", "energy_above_hull_meV_per_atom": 0, "magnetic_order": "none"}, "notes_on_the_results": {"notes": ["Without the coupling, the valence edge at the zone-boundary point k = (0, 0, 1) has three levels within 105 meV. With it, the second pair of levels there lies 182 meV lower than the first, and the third 239 meV lower. The closest fit to one threefold level has a split-off energy of 189 meV, with the reverse of the coupling's sign in p orbitals. That doesn't count as a value, since without the coupling another level lies 725 meV lower, and the coupling here may be strong enough to mingle the two.", "Without the coupling, the conduction edge isn't a threefold level that lies clear of the other bands, so it gets no split-off energy.", "Spins at the valence edge: the band's two branches lie 92 meV apart. The edge is a valley away from the k-points at which time reversal makes them meet, so it has no linear coefficient. Of such points the band comes nearest to the edge at the zone-boundary point k = (0, 0, 1), 20 meV lower, near which its branches part by 2αk, with α of 0.19 eV Å across [0 0 1] and next to nothing along it.", "Spins at the conduction edge: the band's two branches lie 239 meV apart. The edge is a valley away from the k-points at which time reversal makes them meet, so it has no linear coefficient. Of such points the band comes nearest to the edge at the zone-boundary point k = (0.5, 0, 0.5), 111 meV higher, near which its branches part by 2αk, with α of 0.52 eV Å roughly along [3 −3 2], 0.14 roughly along [2 −2 −1], and next to nothing at right angles to both."]}, "run_times": {"this_property": ["r²SCAN+SOC single point with band energies (12 atoms, 75 k-points, with a search for the band edges over many further k-points): 21 s on 16 vCPUs (AMD EPYC)."]}}